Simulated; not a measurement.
{"formula": "CsTeSe3", "space_group": "P2_1/c", "property": "point defect", "of": {"defect": "I on Se's site", "site": ["Se", "4e", 0.3469, 0.0059, 0.7095]}, "method": {"name": "DD-RSH-CAM supercell at one k-point, with the atoms held where r²SCAN+rVV10 left them after a search in PBEsol, and corrected for its size", "program": "VASP 6.6.1, with our DFT code for the band gap and the permittivities, and pydefect 0.10.1 for the correction", "known_error": "Seventeen donors' levels were 0.19 eV from measured ones on average, but the six deeper than 0.1 eV were 0.4 off and the worst 1.7."}, "notes": ["Charges from +1 to −1 were calculated, in a supercell of 60 atoms whose images lie 10.1 Å apart. There, at one mean-value k-point, away from Γ, VASP relaxed 13 defect structures with PBEsol, and then, with r²SCAN+rVV10, the best at each charge that the defect held. A relaxation stops, often at its first step in the second functional, once it is predicted to gain under 4 meV more in the first or 8 meV in the second, and that gain is counted. One that runs out of steps may have up to 50 meV left. The size correction (after Kumagai and Oba) uses a static permittivity of 8 to 23 by axis. Of three sites it is on the one that is lowest at a charge of +1, by 0.10 and 0.42 eV in PBEsol. Its other charges were started only there, and on another site its levels may differ.", "VASP then ran DD-RSH-CAM on four of the defect's structures and on the perfect cell, with the atoms held. Those are the states that were stable in r²SCAN or might become so, and the hybrid hasn't tested any other charge. The valence-band top is the perfect cell's highest level, moved by r²SCAN's step from its k-point to the true top, and the gap of 1.5 eV is DD-RSH-CAM's by our DFT code. These values leave out spin–orbit coupling, which narrows the ground state's gap by 0.02 eV. DD-RSH-CAM's share of exact exchange falls from 100% at short range to 12% at long range, which is the inverse of the crystal's electronic permittivity, and is half way between at 0.4 Å.", "Only the nearest neighbours are listed, so longer bonds may be left out.", "The remaining notes are on the crystal's structure and ground state.", "Without spin–orbit coupling, a narrow gap in r²SCAN+rVV10 of a compound of Sb, Te, Hg or Tl can be too wide as well as too narrow."], "caution": "Some of these results are doubtful; see the notes after them.", "values": {"host_band_gap_eV": 1.49, "stable_charges": [1, -1], "transition_levels": [{"charges": "+1/-1", "above_valence_band_eV": 0.62, "below_conduction_band_eV": 0.87}]}, "structure": {"cell": {"a": 7.44, "b": 6.756, "c": 13.426, "beta": 95.66}, "sites": [["Cs", "4e", 0.1384, 0.1104, 0.3568], ["Te", "4e", 0.3762, 0.5663, 0.6246], ["Se", "4e", 0.1151, 0.5975, 0.4678], ["Se", "4e", 0.3469, 0.0059, 0.7095], ["Se", "4e", 0.4528, 0.1982, 0.5798]], "relaxed_in": "r²SCAN+rVV10", "starting_structure": "a calculated one from the Materials Project"}, "ground_state": {"method": "r²SCAN+rVV10", "program": "our DFT code", "energy_above_hull_meV_per_atom": 0, "magnetic_order": "none"}, "notes_on_the_results": {"notes": ["As the Fermi level rises through the gap, the defect's charge goes from +1 to −1. (+1/−1) lies 0.62 eV above the valence-band top and 0.87 eV below the conduction-band bottom. It takes more than one electron at once (negative U), and there the charge 0 lies 0.11 eV higher.", "Counting from the valence-band top, the study from r²SCAN+rVV10's energies, in HSE06's gap of 1.3 eV, has (+1/−1) at 0.42 eV. That puts (+1/−1) 0.89 eV below HSE06's conduction-band bottom.", "At a charge of +1, it has 1 Se at 2.94 Å and 2 Te at 3.34 Å, where Se had 1 Se at 2.37 Å and 2 Te at 2.91 to 3.20 Å, and lies 0.3 Å off the site, and one Se atom has moved 0.8 Å away from the defect's site. At a charge of −1, it has 2 Te at 3.25 to 3.29 Å, 3 Se at 3.41 to 3.86 Å and 2 Cs at 3.50 to 3.64 Å, where Se had 2 Se at 2.37 to 3.70 Å, 2 Te at 2.91 to 3.20 Å and 1 Cs at 3.69 Å, and lies 0.7 Å off the site, and one Se atom has moved 0.7 Å off its site.", "At a charge of −1, DD-RSH-CAM leaves a force of 0.8 eV/Å, net of any in the perfect cell, on an atom, so that state might gain up to some tenths of an eV by relaxing."]}, "run_times": {"this_property": ["Our DFT code, r²SCAN DFPT permittivity and Born charges with their ground state (20 atoms, 36 k-points, further k-points of its own for the field's response): 11 min on 4 vCPUs (AMD EPYC).", "Our DFT code, RPA@r²SCAN dielectric matrix at one q-point with its ground state (20 atoms, 2 k-points, 2,802 empty bands, 100 eV screening cutoff): 2.9 min on 16 vCPUs (AMD EPYC).", "Our DFT code, DD-RSH-CAM single point (20 atoms, 24 k-points): 5.6 min on 32 vCPUs (Intel Xeon).", "Our DFT code, DD-RSH-CAM's screened stand-in single point with band energies (20 atoms, 24 k-points, bands at 3 k-points): 8.4 min on 32 vCPUs (Intel Xeon).", "Our DFT code, r²SCAN single point (20 atoms, 18 k-points): 13 s on 4 vCPUs (Intel Xeon 6975P-C).", "Our DFT code, r²SCAN single point (20 atoms, 60 k-points): 12 s on 16 vCPUs (AMD EPYC).", "Our DFT code, r²SCAN single point with band energies, 4 runs (20 atoms): from 16 s (18 k-points, bands at 10 k-points) to 97 s (18 k-points, bands at 26 k-points) on 4 vCPUs, summing to 4.0 min.", "Our DFT code, HSE06 single point with band energies (20 atoms, 24 k-points, bands at 3 k-points): 6.1 min on 32 vCPUs (Intel Xeon).", "Our DFT code, r²SCAN DFPT Γ-point phonons, permittivity and Born charges with their ground state (20 atoms, 36 k-points, further k-points of its own for the field's response): 4.0 min on 16 vCPUs (AMD EPYC).", "pydefect, finite-size charge corrections, 41 runs: 2 to 6 s each on 4 vCPUs (AMD EPYC), summing to 2.6 min.", "Its runs, timed or not, include those on the perfect crystal, and the semilocal search for the defect's structures."]}}